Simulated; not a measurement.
{"formula": "ThFe2C2", "space_group": "I4/mmm", "property": "relaxed structure and formation energy", "method": {"name": "r²SCAN", "program": "our DFT code", "known_error": "On magnetic metals in our tests, it missed measured formation enthalpies by 0.08 eV per atom and volumes by 2% on average. Its competing phases and elements may have used any of our builds. Put on one zero, their energies agreed within 0.13 meV per atom in nine of ten, but about one magnetic run in fifty ended in another state."}, "notes": ["A learned potential took the relaxation's first steps, and DFT finished it. No distortion of lower symmetry was looked for, except any that an order of spins or orbitals brings, so the crystal may be unstable against one.", "The values with spin–orbit coupling rest on a further run, with no atom moved and the spins started along c. All the others leave it out. In our tests on ThN and ThTe, the coupling raised the formation energy by 0.01 eV per atom in our DFT code, but by 0.06 and 0.03 in VASP.", "The hull is built from a list of measured and predicted phases of these elements, in the same method. Most of those were relaxed by a learned potential and then loosely by DFT, which in a few left the potential's cell as it was.", "In our tests the cohesive energies of 22 transition metals missed by 0.4 eV per atom on average, and a compound carries its elements' errors in proportion.", "In our tests the cohesive energies of Th to Cm missed by up to 1 eV per atom.", "The states at the Fermi level are averaged over about 0.1 eV.", "Our list of phases has no other structure of this formula, so none was compared.", "r²SCAN puts the magnetic metals Cr, Fe and Co too low in energy beside many of their compounds, so one that has been made can seem unstable, most of all where that element is among its competing phases. In our tests, the formation energies of CoSb, Co₂P, Zr₂Co, HfCo₂, FeGe, FeSi and Cr₃Si lay about 0.1 to 0.2 eV per atom above measured ones, but those of Pt's alloys with Cr or Fe (CrPt₃, FePt, FePt₃ and Fe₃Pt) lay about as far below.", "Thorium has no stable isotope, so this crystal is radioactive.", "r²SCAN can give a metal moments that are too large, or that the real one lacks, and can choose the wrong order."], "caution": "Some of these results are doubtful; see the notes after them.", "structure": {"cell": {"a": 3.403, "c": 10.336}, "sites": [["Th", "2a", 0, 0, 0], ["Fe", "4d", 0, 0.5, 0.25], ["C", "4e", 0, 0, 0.3445]], "relaxed_in": "r²SCAN", "before_relaxation": {"source": "a calculated one from the Alexandria database", "space_group": "I4/mmm", "cell": {"a": 3.452, "c": 10.1}, "sites": [["Th", "2a", 0, 0, 0], ["Fe", "4d", 0, 0.5, 0.25], ["C", "4e", 0, 0, 0.3406]]}}, "values": {"formation_energy_eV_per_atom": -0.055, "energy_above_hull_meV_per_atom": 180, "cohesive_energy_eV_per_atom": 6.16, "band_gap_eV": 0.0, "states_at_fermi_level_per_eV_per_atom": 0.44, "unenhanced_sommerfeld_coefficient_mJ_per_K2_per_mol_of_atoms": 1.04, "density_g_per_cm3": 10.21, "volume_Å3_per_atom": 11.97, "magnetic_order": "antiferromagnetic", "kind_of_order_is_decided_in_this_method": true, "net_moment_μB_per_formula_unit": 0.0, "formation_energy_with_spin_orbit_eV_per_atom": -0.053, "band_gap_with_spin_orbit_eV": 0.0, "states_at_fermi_level_with_spin_orbit_per_eV_per_atom": 0.45, "dimensions_of_bonding": 3, "is_polar": false, "nearest_neighbours_Å": {"Fe–C": 1.96, "Th–C": 2.89}, "neighbours": {"Th": "8 C at 2.89 Å, 8 Fe at 3.09 Å and 4 Th at 3.40 Å [ThC₈ cube; 2 more C at 3.56 Å]", "Fe": "4 C at 1.96 Å, 4 Fe at 2.41 Å and 4 Th at 3.09 Å [FeC₄ tetrahedron, angles 104 to 120°]", "C": "4 Fe at 1.96 Å and 4 Th at 2.89 Å"}, "lowest_mixture_of_other_formulas": [{"formula": "ThC2", "space_group": "C2/c", "share_of_atoms": 0.6, "formation_energy_eV_per_atom": -0.393, "structure_is_from": "the Materials Project"}, {"formula": "Fe", "share_of_atoms": 0.4}], "energy_above_that_mixture_meV_per_atom": 180}, "notes_on_the_results": {"notes": ["Through its 8 C, Th shares faces with 4 Th, edges with 4 Th and 8 Fe, and corners with 16 Fe. Through its 4 C, Fe shares edges with 4 Th and 4 Fe, and corners with 8 Th and 4 Fe (Fe–C–Fe 120°).", "The formation energy is relative to fcc Th, ferromagnetic bcc Fe and graphite.", "The relaxed crystal is itself among the listed phases, one from Alexandria.", "In its magnetic order, a distortion strains the crystal by up to 1.1%, which is averaged out in the structure that is given."]}, "run_times": {"relaxation_and_ground_state": ["The learned potential PET-OMat, first guess at the structure, which DFT may not use (5 atoms): 10 s on 4 vCPUs (AMD EPYC).", "Our DFT code, r²SCAN single point, 23 runs: from 6 s (5 atoms, 512 k-points, light settings) to 34 s (10 atoms, 256 k-points, spin-polarised, light settings) on 4 vCPUs (Intel Xeon), summing to 6.7 min.", "Our DFT code, r²SCAN single point, 4 runs (10 atoms, spin-polarised): from 5 s (288 k-points, light settings) to 21 s (800 k-points) on 16 vCPUs, summing to 51 s.", "Our DFT code, r²SCAN relaxation, 4 runs (5 atoms): from 13 s (800 k-points, 6 steps) to 37 s (576 k-points, spin-polarised, 7 steps) on 4 vCPUs (Intel Xeon), summing to 94 s.", "Our DFT code, r²SCAN relaxation, 9 runs (spin-polarised): from 7 s (5 atoms, 800 k-points, 7 steps) to 64 s (10 atoms, 800 k-points, 11 steps) on 16 vCPUs, summing to 4.1 min.", "Our DFT code, r²SCAN single point with band energies (10 atoms, 800 k-points, bands at 342 k-points, spin-polarised): 41 s on 16 vCPUs (Intel Xeon).", "Our DFT code, r²SCAN single point with density of states (10 atoms, 162 k-points, 1,296-point k-mesh for the density of states, spin-polarised): 20 s on 16 vCPUs (Intel Xeon).", "Our DFT code, r²SCAN+SOC single point with density of states (10 atoms, 162 k-points, 1,296-point k-mesh for the density of states): 19 s on 16 vCPUs (AMD EPYC).", "Together these used 2.2 vCPU-hours."]}}